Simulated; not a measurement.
{"formula": "SbI3", "space_group": "R-3", "property": "the band gap in the modified Becke–Johnson potential, a semilocal stand-in for a hybrid", "method": {"name": "the mBJ potential, starting from the crystal as relaxed in r²SCAN+rVV10", "program": "VASP 6.6.1", "run_in": "mBJ", "in_general": "Tran and Blaha's potential (2009) is made for gaps. It is self-consistent on the ground state's structure and magnetic order, without spin–orbit coupling. In our tests against measured gaps, it erred by 0.2 eV without bias for 29 common s–p semiconductors, where r²SCAN was 0.55 too low. mBJ averaged 0.7 too low for wide-gap insulators, 0.4 for empty d shells and 1.3 for copper(I). Open d shells can be far off. VASP gives the potential and its levels, and our own scripts find the band edges.", "caveats": ["The authors of mBJ fitted its two parameters to the measured band gaps of 23 solids, and this crystal may have been among them."]}, "structure": {"cell": {"a": 7.423, "c": 20.701}, "sites": [["Sb", "6c", 0, 0, 0.1683], ["I", "18f", 0.0057, 0.3366, 0.919]], "relaxed_in": "r²SCAN+rVV10", "starting_structure": "a measured one from the Crystallography Open Database"}, "values": {"band_gap_in_mBJ_in_eV": 2.36, "excess_of_the_least_direct_gap_over_the_band_gap_in_mBJ_in_eV": 0.02}, "notes_on_the_results": {"notes": ["Band gap in mBJ, by VASP, on the structure that r²SCAN+rVV10 gave: 2.36 eV, indirect, from the zone-boundary point k = (0, 0, 1.5) to a point near k = (0.13, 0.15, 0.29). The least direct gap is 2.38 eV, at a point near k = (0, 0, 1.25). Here k is in the reciprocal axes of the conventional cell.", "The potential's strength c, which follows from the cell's mean of |∇ρ|/ρ, is 1.24. Becke and Johnson's own potential has c = 1.", "Band gap in r²SCAN+rVV10 itself, by our DFT code in the ground state: 2.25 eV, indirect, from a point near k = (0, 0.05, 1.12) to a point near k = (0.16, 0.15, 0.24)."]}, "run_times": {"this_calculation": ["VASP, mBJ ground state and band-edge search (8 atoms, 3×3×3 k-mesh): 2.0 min on 16 vCPUs (Intel Xeon)."]}}